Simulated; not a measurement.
{"formula": "KReH2Br8", "space_group": "P-1", "property": "refractive index and optical absorption", "method": {"name": "r²SCAN+rVV10 by independent particles, moved to HSE06's gap, without excitons, local fields, phonons or spin–orbit coupling", "program": "dft", "known_error": "Our tests don't cover a spectrum that fails its checks."}, "notes": ["Coordinates of k are in the reciprocal axes of the conventional cell.", "The remaining notes are on the crystal's structure and ground state.", "Without a U, the gap in r²SCAN+rVV10 of a compound with moments on an open d shell can be several times too narrow.", "The magnetic orders were compared without spin–orbit coupling, which is strong on Re, and can change which is lowest.", "r²SCAN+rVV10 can choose the wrong magnetic order, or give one to a crystal that really has none."], "caution": "Some of these results are doubtful; see the notes after them.", "structure": {"cell": {"a": 6.36, "b": 6.414, "c": 8.983, "alpha": 74.97, "beta": 82.19, "gamma": 78.87}, "sites": [["K", "1a", 0, 0, 0], ["Re", "1b", 0, 0, 0.5], ["H", "2i", 0.4354, 0.7275, 0.2732], ["Br", "2i", 0.1342, 0.2336, 0.2492], ["Br", "2i", 0.0999, 0.25, 0.6356], ["Br", "2i", 0.3611, 0.775, 0.525], ["Br", "2i", 0.4883, 0.6999, 0.116]], "relaxed_in": "r²SCAN+rVV10", "starting_structure": "a calculated one from the Alexandria database"}, "values": {"refractive_index_at_589_nm": null, "onset_of_direct_absorption_at_1_per_μm_eV": null}, "ground_state": {"method": "r²SCAN+rVV10", "program": "dft", "energy_above_hull_meV_per_atom": 33, "magnetic_order": "ferromagnetic", "kind_of_order_is_decided_in_this_method": false}, "notes_on_the_results": {"notes": ["The unshifted direct gap is under 0.15 eV. The dipoles grow as one over that gap, and a shift doesn't shrink them, so the absorption near the edge can be far too high. So none of the figures in these notes is given as a value.", "Optical spectrum by independent particles, in the DFT code with r²SCAN+rVV10, without excitons, local fields, phonons or spin–orbit coupling. Every transition is moved up by 0.58 eV, which makes the least direct gap 0.66 eV, as in HSE06. The band gap in HSE06 is 0.63 eV, and without phonons nothing is absorbed between the two.", "The transition across r²SCAN+rVV10's least direct gap, at a point near k = (0.14, 0.24, −0.33), is weak: its Kane energy 2|p|²/m is 0.12 eV, as a mean over polarisations. No transition at that point up to 3.0 eV higher has a mean Kane energy of 1 eV. But absorption is strong just above that gap, from transitions at other k-points, so this one doesn't describe the edge, which is given no Kane energy.", "Averaged over polarisations, absorption reaches 1 per μm (10⁴ cm⁻¹) at 0.66 eV, which is 0.03 eV above the band gap of 0.63 eV, and 10 per μm at 0.68 eV. At 589 nm (2.10 eV) it is 10 per μm.", "The polarisations' onsets lie close together: their spread, from where one reaches 1 per μm to where all do, is 0.03 eV.", "Up to 8 eV, the mean ε₂, smoothed by 0.1 eV, has 5 peaks, of which the lowest in energy and the most prominent are 18 at 0.8 eV, 3.2 at 3.3 eV, 2.7 at 5.2 eV and 4.6 at 7.1 eV.", "With the ions held, the mean permittivity is 10.02 in the static limit, for a long-wave index of 3.17 and a birefringence of 1.643. At 589 nm the mean refractive index is 2.24 (2.09 at 53° from c, 2.27 at 35° from b and 2.36 at 24° from a), with a birefringence of 0.266. That photon's energy lies above the direct gap, so the index there is the real part of a complex one, and can change fast with the wavelength. The mean index doesn't rise from 656 nm to 486, where it is 1.94 and 1.84, so it has no Abbe number.", "Sunlight (AM1.5G) offers 61.3 mA/cm² above the band gap of 0.63 eV, of which a film 500 nm thick on a mirror, with no reflection at its front, absorbs 60.8. With only the radiative loss of a perfect absorber with that gap, the film's efficiency would be 20.2%.", "The shift exceeds the gap that it corrects, so the strength of the absorption near the edge is uncertain. In a magnet one shift for all transitions is crude, and those within an ion's own shell, which colour many such crystals, are missing. Local fields would lower the index and the absorption most for light polarised perpendicular to its layers. If p, d or f levels of Re form a band edge, spin–orbit coupling mixes them, which can brighten a weak or forbidden transition, though not one that parity forbids.", "The remaining notes are on the crystal's structure and ground state.", "The magnetic order is undecided, since the lowest states are too close to rank with confidence."]}, "run_times": {"this_property": ["HSE06 single point with band energies, 5 runs (12 atoms, 24 k-points, spin-polarised): from 51 s (bands at 7 k-points) to 98 s (bands at 15 k-points) on 16 vCPUs (Intel Xeon), summing to 5.7 min.", "PBEsol+U single point, 6 runs (12 atoms, 12 k-points, spin-polarised): 10 to 17 s each on 4 vCPUs (Intel Xeon), summing to 75 s.", "PBEsol+U search for the lowest filling of the orbitals (12 atoms, 12 k-points, spin-polarised, light settings): 19 s on 4 vCPUs (Intel Xeon).", "r²SCAN+rVV10 single point with independent-particle optics (12 atoms, 320 k-points, 80-point k-mesh for the optics, 109 bands, k·p interpolation between the k-points, spin-polarised): 2.1 min on 16 vCPUs (Intel Xeon).", "r²SCAN+rVV10 single point with independent-particle optics (12 atoms, 320 k-points, 1 k-point for the optics, 21 empty bands, spin-polarised): 1.9 min on 16 vCPUs (Intel Xeon).", "Together these used 2.7 vCPU-hours."]}}